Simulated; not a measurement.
{"formula": "LiIO3", "space_group": "P6_3", "property": "refractive index and optical absorption", "method": {"name": "r²SCAN by independent particles, moved to HSE06's gap, without excitons, local fields, phonons or spin–orbit coupling", "program": "dft", "known_error": "In our tests on 54 crystals with direct gaps over 1.2 eV, it missed the refractive index measured below the gap by 3% on average, while Abbe numbers were about a quarter too high, and absorption near the edge was often only half the measured."}, "notes": ["Local fields, which are strong in a molecule or a molecular ion, would lower the index most along its bonds, and can halve the birefringence. If p, d or f levels of I form a band edge, spin–orbit coupling mixes them, which can brighten a weak or forbidden transition, though not one that parity forbids, and can shrink the spread between polarisations.", "Coordinates of k are in the reciprocal axes of the conventional cell.", "The remaining notes are on the crystal's structure and ground state.", "The gap in r²SCAN is typically 20 to 30% too narrow, by our tests."], "caution": "Some of these results are doubtful; see the notes after them.", "structure": {"cell": {"a": 5.477, "c": 5.142}, "sites": [["Li", "2a", 0, 0, 0], ["I", "2b", "1/3", "2/3", 0.0716], ["O", "6c", 0.0956, 0.7551, 0.2376]], "relaxed_in": "r²SCAN", "starting_structure": "a measured one from the Crystallography Open Database"}, "values": {"refractive_index_at_long_wavelengths": 1.92, "electronic_permittivity": 3.69, "refractive_index_at_589_nm": 1.96, "refractive_index_at_589_nm_by_polarisation": {"across c": 2.04, "along c": 1.81}, "birefringence_at_long_wavelengths": 0.208, "birefringence_at_589_nm": 0.227, "abbe_number": 30, "onset_of_direct_absorption_at_1_per_μm_eV": 5.33, "onset_above_band_gap_eV": 0.08, "onset_of_direct_absorption_at_10_per_μm_eV": 5.47, "direct_absorption_at_589_nm_per_μm": 0, "efficiency_of_an_ideal_solar_cell_0.5_μm_thick_by_direct_absorption_percent": 0.0}, "measured": ["The measured refractive index is 1.719, for light of 1,060 nm polarised along c (quoted by Nie, arXiv:0704.2323, 2007).", "The measured refractive index is 1.86, for light of 1,060 nm polarised in the basal plane (quoted by Nie, arXiv:0704.2323, 2007).", "An index that is measured with visible or near-infrared light lies above its long-wavelength limit, and the more so the nearer the light is to the gap.", "Measured: electronic permittivity 3.06 (along c, measured optical dielectric tensor).", "Measured: electronic permittivity 3.61 (in the basal plane, measured optical dielectric tensor).", "Measured: refractive index 1.86 (single crystal).", "Measured: refractive index 1.86 (at 1060 nm, in the basal plane).", "Measured: refractive index 1.7062 (hexagonal, single crystal, at 2000 nm, along c, 298 K).", "Measured: refractive index 1.8385 (at 2249.3 nm, in the basal plane, 298 K).", "Measured: refractive index 1.74 (single crystal, at 589.6 nm, along c, 288 to 291 K).", "Measured: refractive index 1.883 (hexagonal, at 633 nm).", "Measured: refractive index 1.86 (single crystal, at 1064 nm, in the basal plane, 293 K).", "Measured: refractive index 1.705 (at 2249.3 nm, along c, 298 K).", "Measured: size of the birefringence 0.15 (α, single crystal, approximate, no - ne)."], "ground_state": {"method": "r²SCAN", "program": "dft", "energy_above_hull_meV_per_atom": 0, "magnetic_order": "none"}, "notes_on_the_results": {"notes": ["Every transition is moved up by 0.95 eV, which makes the least direct gap 5.33 eV, as in HSE06. The band gap in HSE06 is 5.25 eV, and without phonons nothing is absorbed between the two.", "The transition across r²SCAN's least direct gap, at a point near k = (0.33, 0.33, 0.06), is weak: its Kane energy 2|p|²/m is 0.69 eV, as a mean over polarisations (1.0 across c and 0.00 along c). The first transition at that point whose mean Kane energy is 1 eV or more lies 0.64 eV higher.", "Some polarisation reaches 1 per μm at 5.33 eV, and at 5.43 eV all of them do, a spread of 0.10 eV. By axis, it is first reached at 5.33 eV across c and 5.43 eV along c.", "Up to 12 eV, the mean ε₂, smoothed, has peaks of 3.2 at 5.6 eV, 5.2 at 6.9 eV, 5.2 at 7.7 eV and 2.2 at 9.9 eV.", "Spin–orbit coupling, which is left out, narrows the least direct gap by 0.12 eV, and may move the onsets by as much.", "The onsets share the error of HSE06's gap. In our tests on crystals other than halides to which it gave 4 to 6 eV, HSE06 missed 14 measured band gaps by 0.4 eV on average, nearly always too narrow, and 28 edges of absorption by as much, either way."]}, "run_times": {"this_property": ["HSE06 single point with band energies (10 atoms, 4×4×4 k-mesh, bands at 6 k-points): 21 s on 16 vCPUs (AMD EPYC).", "r²SCAN single point with independent-particle optics, 2 runs (10 atoms, 150 k-points): 10 s (1 k-point for the optics, 18 empty bands) and 3.7 min (30 empty bands) on 4 vCPUs (AMD EPYC).", "Together these used 21 vCPU-minutes."]}}